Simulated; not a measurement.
{"subject": "a clean grain boundary", "material": "W (bcc)", "boundary": "Σ73 (11 5 0)[001] symmetric tilt boundary", "method": "Plane-wave PAW DFT in our DFT code, at 0 K, without vibrations or spin–orbit coupling. The cell is a periodic bicrystal of 116 atoms, with two equivalent boundaries about 16 Å apart. r²SCAN relaxed its atoms (to 0.01 eV/Å, from a shaken start in place of the program's test for saddles) and its third vector, with the other two held at r²SCAN's bulk lattice. The boundary's energy is the bicrystal's excess over the perfect crystal, on the same k-points in the plane. The work of separation is the energy to part one boundary into two faces in the same repeat, so it has no plastic work and no larger reconstruction. The faces are as the cut leaves them, and may keep part of the boundary. r²SCAN relaxed the faces on a coarser mesh, and their energy is on the bicrystal's. The values in PBEsol and RPBE are single points on r²SCAN's structures, scaled evenly to each method's own bulk volume. The bicrystal's mesh has 56 k-points, a Gaussian smearing of 0.15 eV is extrapolated to none, and the smooth cutoff's middle is 450 eV in r²SCAN, 450 eV in PBEsol and 450 eV in RPBE. The search for lower electronic states was on for these energies.", "search": "Potentials only proposed the structures. 5,129 trials, many with annealing, varied the grains' slide and the boundary's number of atoms, in repeats of up to 2 coincidence cells. Most ran on the learned potential NEP89, and the learned potential PET-MAD ranked the best. The first two searches, which were independent, ended on the same energy. r²SCAN relaxed 4 candidates, and this is the lowest that ended soundly, or the simplest within 0.003 J/m² plus 0.7% of it. The cut is the weakest that the potential found among 83 flat and wavy ones, with the two weakest compared in r²SCAN.", "lab_check": "This sort missed its lab check, of clean boundaries in metals. The median of three of our higher-energy boundaries stood for a polycrystal. The energies were measured hot, and ours are at 0 K. Works of separation are unchecked.", "our_tests": "These are of samples from all our crystals. Of 62 boundaries searched again, about three times as long and from other seeds, 4 fell by 3 to 5% in energy and no other by over 1%. In 30, grains 1.7 times as thick changed the energy by 1.3% on average (at most 6.5%), and the excess volume by 0.03 Å (10% of its mean). Relaxing 13 again, with no symmetry and the program's own tolerances and test for saddles, left 12 within 0.5%, while one grain of the other transformed. On six, VASP's r²SCAN was within 3% of our DFT code's in the work of separation, and in the energy within 4%, or 0.003 J/m² for a twin of 0.02.", "geometry": {"relation": "The upper grain is the lower one turned by 180° about the boundary's normal.", "disorientation_deg": 41.1, "lower_grain's_directions": {"x": "[001]", "y": "[5 -11 0]"}, "r²SCAN_lattice_constants_A": [3.169, 3.169, 3.169], "in_series": ["symmetric tilt about [001], at 48.9° (the tilt angle, which is 0° on (100))"]}, "boundary_energy_J_m2": {"r²SCAN": 3.051, "PBEsol": 2.92, "RPBE": 2.715}, "work_of_separation_J_m2": {"r²SCAN": 5.06, "PBEsol": 5.24, "RPBE": 4.38}, "agreement": "The methods agree on the sign of the boundary's energy, and span 11% of r²SCAN's value. The methods agree on the sign of the work of separation, and span 17% of r²SCAN's value.", "r²SCAN_plain_faces": {"about": "r²SCAN relaxed the perfect crystal's slab, 14 Å thick or more and in its smallest repeat, at the flat cut on this plane that the potential found weakest. Where the grains' planes differ, it's the mean of their two slabs. The work to those faces is the work of that cleaving less the boundary's energy.", "work_of_cleaving_the_perfect_crystal_J_m2": 8.11, "work_of_separation_to_those_faces_J_m2": 5.06}, "r²SCAN_form": {"about": "A bond joins atoms within 3.83 Å. An atom is disturbed if its nearest shells, of twelve or more atoms, lie, as a root mean square, over a tenth of the shortest bond from their places in either grain. A hole's radius is the distance from its middle to the nearest nucleus. Counts are for one boundary.", "excess_volume_A3_per_A2": 0.36, "repeat_in_coincidence_cells": 1, "repeat's_area_A2": 60.7, "the_boundary's_plane_is": "no mirror or glide plane", "disturbed_atoms_per_nm2": 33.0, "net_bonds_missing_per_nm2": 11.5, "bonds_cut_in_separation_per_nm2": 51.1, "shortest_distances_A": {"bicrystal": {"W–W": 2.45}, "bulk": {"W–W": 2.74}}, "roomiest_hole's_radius_A": {"bicrystal": 2.18, "bulk": 1.77}}, "r²SCAN_sites": {"about": "The 12 most disturbed of the boundary's unlike sites, and then the bulk's.", "columns": ["element", "height_over_the_boundary_A", "in_each_repeat", "bonds", "shortest_bond_A", "mean_bond_A", "voronoi_volume_A3", "bader_charge_e"], "rows": [["W", 0.3, 1, 14, 2.67, 3.08, 18.8, 0.07], ["W", 0.35, 1, 14, 2.62, 3.03, 17.7, 0.1], ["W", 0.24, 1, 13, 2.55, 3.01, 17.1, -0.1], ["W", 1.44, 1, 13, 2.45, 2.92, 16.0, -0.08], ["W", -0.91, 1, 13, 2.72, 3.02, 18.2, 0.06], ["W", -0.74, 1, 13, 2.45, 2.92, 15.7, -0.1], ["W", 1.49, 1, 14, 2.53, 3.04, 17.4, 0.03], ["W", 1.72, 1, 13, 2.64, 2.96, 16.9, 0.05], ["W", 1.82, 1, 14, 2.65, 3.06, 18.4, 0.05], ["W", 0.88, 1, 13, 2.64, 2.98, 17.4, 0.01], ["W", -0.86, 1, 13, 2.53, 2.95, 16.6, -0.04], ["W", -1.14, 1, 14, 2.62, 3.05, 18.2, 0.04], ["W", "bulk", null, 14, 2.74, 2.93, 15.9, 0.0]]}, "r²SCAN_other_forms": [{"repeat_in_coincidence_cells": 2, "boundary_energy_J_m2": 3.035, "excess_volume_A3_per_A2": 0.36}, {"repeat_in_coincidence_cells": 1, "boundary_energy_J_m2": 3.063, "excess_volume_A3_per_A2": 0.36}], "r²SCAN_structure": {"about": "The relaxed bicrystal, in Cartesian Å. One boundary lies at z = 15.57, and the other at about 0.", "cell": [[3.169, 0.0, 0.0], [1.584, 19.146, 0.0], [0.0, 0.0, 31.133]], "atoms": ["W 0.95 4.48 0.24", "W 3.88 18.22 0.30", "W 3.91 11.13 0.35", "W 2.61 6.55 0.88", "W 2.95 13.46 1.44", "W 1.30 1.37 1.49", "W 1.14 8.59 1.72", "W 1.33 15.62 1.82", "W 2.71 3.55 2.22", "W 2.69 10.63 2.62", "W 2.76 17.68 2.67", "W 1.12 5.69 3.02", "W 1.22 12.71 3.42", "W 2.78 0.64 3.51", "W 2.71 7.75 3.83", "W 2.80 14.87 4.08", "W 1.16 2.77 4.31", "W 1.15 9.84 4.67", "W 4.38 16.93 4.80", "W 2.73 4.86 5.10", "W 2.76 11.95 5.48", "W 2.76 19.02 5.61", "W 1.15 6.96 5.92", "W 1.19 14.06 6.20", "W 2.76 1.97 6.40", "W 2.74 9.06 6.74", "W 2.77 16.15 6.94", "W 1.17 4.07 7.20", "W 1.18 11.16 7.55", "W 4.35 18.24 7.71", "W 2.75 6.16 8.00", "W 2.76 13.27 8.31", "W 1.18 1.19 8.51", "W 1.17 8.27 8.81", "W 4.35 15.35 9.06", "W 2.76 3.27 9.31", "W 2.75 10.38 9.63", "W 2.75 17.46 9.81", "W 1.18 5.36 10.10", "W 1.17 12.46 10.43", "W 2.76 0.41 10.61", "W 2.75 7.48 10.87", "W 2.75 14.56 11.17", "W 1.20 2.49 11.44", "W 1.16 9.58 11.70", "W 4.33 16.68 11.88", "W 2.79 4.54 12.18", "W 2.75 11.69 12.56", "W 2.75 18.80 12.69", "W 1.21 6.70 12.90", "W 1.22 13.78 13.33", "W 2.75 1.71 13.58", "W 2.68 8.79 13.78", "W 2.69 15.96 13.92", "W 1.29 3.70 14.43", "W 1.08 10.82 14.66", "W 4.38 18.01 14.71", "W 2.92 5.84 14.83", "W 3.80 14.67 15.81", "W 0.87 0.93 15.87", "W 0.85 8.02 15.92", "W 2.15 12.59 16.45", "W 1.80 5.69 17.01", "W 3.45 17.78 17.05", "W 3.61 10.56 17.29", "W 3.43 3.53 17.39", "W 2.05 15.59 17.79", "W 2.07 8.52 18.19", "W 1.99 1.47 18.24", "W 3.64 13.46 18.59", "W 3.54 6.44 18.99", "W 1.97 18.51 19.08", "W 2.04 11.40 19.40", "W 1.95 4.28 19.65", "W 3.59 16.37 19.88", "W 3.60 9.30 20.24", "W 0.37 2.22 20.37", "W 2.02 14.29 20.67", "W 1.99 7.19 21.04", "W 1.99 0.12 21.18", "W 3.60 12.19 21.48", "W 3.57 5.09 21.77", "W 1.99 17.18 21.97", "W 2.01 10.09 22.30", "W 1.99 3.00 22.51", "W 3.58 15.08 22.77", "W 3.58 7.98 23.11", "W 0.40 0.91 23.28", "W 2.00 12.99 23.57", "W 1.99 5.88 23.88", "W 3.57 17.95 24.08", "W 3.58 10.88 24.38", "W 0.41 3.79 24.63", "W 1.99 15.87 24.87", "W 2.01 8.77 25.20", "W 2.00 1.68 25.38", "W 3.57 13.78 25.66", "W 3.59 6.68 26.00", "W 2.00 18.73 26.18", "W 2.00 11.67 26.44", "W 2.00 4.59 26.74", "W 3.55 16.65 27.01", "W 3.59 9.56 27.27", "W 0.43 2.47 27.45", "W 1.96 14.61 27.75", "W 2.01 7.46 28.13", "W 2.00 0.34 28.26", "W 3.55 12.45 28.46", "W 3.54 5.36 28.90", "W 2.00 17.44 29.15", "W 2.08 10.36 29.35", "W 2.07 3.19 29.48", "W 3.46 15.44 30.00", "W 3.67 8.33 30.23", "W 0.38 1.14 30.28", "W 1.84 13.30 30.40"]}, "run_times": ["search for the boundary's low forms, on the learned potential NEP89 (in LAMMPS) and the learned potential PET-MAD, 2 runs: 1,251 to 1,268 s each on 16 vCPUs (Intel Xeon).", "r²SCAN relaxation of the bulk, in our DFT code (1 atoms): 18 s on 16 vCPUs (AMD EPYC).", "r²SCAN relaxation of one form of the boundary, with single points of it and of the perfect crystal, in our DFT code, 3 runs (114 to 116 atoms): 811 to 2,133 s each on 16 vCPUs (AMD EPYC, Intel Xeon).", "r²SCAN relaxation of one form of the boundary, with single points of it and of the perfect crystal, in our DFT code (240 atoms): 1,902 s on 32 vCPUs (Intel Xeon).", "r²SCAN single points of the bicrystal and the perfect crystal, in our DFT code, 2 runs (114 to 116 atoms): 2,227 to 4,164 s each on 32 vCPUs (AMD EPYC 9755, Intel Xeon).", "search for the weakest cut, on the learned potential PET-MAD (116 atoms): 83 s on 16 vCPUs (AMD EPYC).", "r²SCAN relaxation and single point of the cleaved cell, in our DFT code, 2 runs (116 atoms): 3,127 to 3,409 s each on 32 vCPUs (Intel Xeon).", "PBEsol relaxation of the bulk, in our DFT code (1 atoms): 13 s on 16 vCPUs (AMD EPYC).", "PBEsol single points of the bicrystal and the perfect crystal, in our DFT code (116 atoms): 4,581 s on 16 vCPUs (Intel Xeon).", "PBEsol single point of the cleaved cell, in our DFT code (116 atoms): 1,530 s on 32 vCPUs (AMD EPYC 9755).", "RPBE relaxation of the bulk, in our DFT code (1 atoms): 14 s on 16 vCPUs (AMD EPYC).", "RPBE single points of the bicrystal and the perfect crystal, in our DFT code (116 atoms): 1,678 s on 16 vCPUs (AMD EPYC).", "RPBE single point of the cleaved cell, in our DFT code (116 atoms): 2,084 s on 32 vCPUs (Intel Xeon).", "r²SCAN single points of the bicrystal and the perfect crystal, in our DFT code, in which at least one calculation stopped for want of memory: 6,808 s on 32 vCPUs (AMD EPYC 9755).", "r²SCAN single points of the bicrystal and the perfect crystal, in our DFT code (240 atoms): 207 s on one H100.", "search for the perfect crystal's weakest flat cut, on the learned potential PET-MAD (54 atoms): 30 s on 8 vCPUs (AMD EPYC).", "r²SCAN relaxation and single point of the cleaved cell, in our DFT code (54 atoms): 1,037 s on 16 vCPUs (AMD EPYC)."]}